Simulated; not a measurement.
{"formula": "Ba4In2Te2Se5", "space_group": "P4/mbm", "property": "spin–orbit splittings at the band edges", "method": {"name": "r²SCAN with spin–orbit coupling", "program": "dft", "known_error": "In our tests on 11 semiconductors with no atom heavier than tellurium, r²SCAN's split-off energies were typically 5% under the measured ones (in Carrier and Wei, arXiv:cond-mat/0403409), while its gaps are usually too narrow, and its spin splittings have had only one test against measurement (Sakano et al., arXiv:1205.3005)."}, "notes": ["The bands, and so the gap, were made self-consistent with spin–orbit coupling, with no atom moved.", "The crystal has an inversion, which with time reversal keeps every level twofold, so no band's spins are split.", "Coordinates of k are in the reciprocal axes of the conventional cell.", "The remaining notes are on the crystal's structure and ground state.", "The gap in r²SCAN+rVV10 is typically 20 to 30% too narrow, by our tests.", "With spin–orbit coupling a gap in r²SCAN+rVV10 is usually too narrow, so it needn't be nearer the real one than the gap without."], "caution": "The crystal's structure or ground state is in some doubt; see the notes after the results.", "structure": {"cell": {"a": 8.605, "c": 11.338}, "sites": [["Ba", "4e", 0, 0, 0.2867], ["Ba", "4g", 0.155, 0.655, 0], ["In", "4f", 0, 0.5, 0.345], ["Te", "4h", 0.1815, 0.6815, 0.5], ["Se", "2a", 0, 0, 0], ["Se", "8k", 0.3408, 0.8408, 0.1977]], "relaxed_in": "r²SCAN+rVV10", "starting_structure": "a calculated one from the Materials Project"}, "values": {"r²SCAN_gap_without_the_coupling_eV": 2.2, "r²SCAN_gap_with_the_coupling_eV": 2.05, "valence_top_at": "Γ", "conduction_bottom_at": "near k = (0, 0, 0.25)", "valence_spin_splitting_meV": 0, "valence_spin_splitting_coefficient_α_eV_Å": 0, "conduction_spin_splitting_meV": 0, "conduction_spin_splitting_coefficient_α_eV_Å": 0}, "ground_state": {"method": "r²SCAN+rVV10", "program": "dft", "energy_above_hull_meV_per_atom": 0, "magnetic_order": "none"}, "notes_on_the_results": {"notes": ["Without the coupling, neither edge is a threefold level that lies clear of the other bands, so no split-off energy is given.", "The remaining notes are on the crystal's structure and ground state.", "The ground state's band edges weren't searched for again with spin–orbit coupling, so its gap with that may be too wide."]}, "run_times": {"this_property": ["r²SCAN single point, 2 runs (26 atoms): 15 s (18 k-points) and 37 s (54 k-points) on 4 vCPUs (Intel Xeon 6975P-C).", "r²SCAN single point with band energies, 3 runs (26 atoms, 18 k-points): from 27 s (bands at 4 k-points) to 97 s (bands at 16 k-points) on 4 vCPUs, summing to 2.8 min.", "r²SCAN single point with band energies (26 atoms, 18 k-points, bands at 25 k-points): 4 s on one H100 GPU.", "r²SCAN+SOC single point with band energies (26 atoms, 18 k-points, with a search for the band edges over many further k-points): 75 s on 16 vCPUs (AMD EPYC).", "Together these used 34 vCPU-minutes and 4 s of an H100."]}}